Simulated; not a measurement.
{"formula": "AgSbOS", "space_group": "Pbcm", "property": "band gap", "method": {"name": "HSE06, without phonons or spin–orbit coupling, but for the values that name the coupling", "program": "dft", "known_error": "In our tests on 80 compounds of Cu or Ag, HSE06 missed the measured gap by 0.35 eV on average, and was usually too narrow."}, "notes": ["HSE06's band edges were sought on its k-mesh, at points where the ground state's bands lie at or near their edges, and where its own levels pointed to a narrower gap. So a place that symmetry doesn't fix is usually taken from those bands, and is only rough.", "The change that spin–orbit coupling makes to the gap is from HSE06 made self-consistent with it.", "Coordinates of k are in the reciprocal axes of the conventional cell."], "structure": {"cell": {"a": 9.88, "b": 5.742, "c": 10.704}, "sites": [["Ag", "8e", 0.0287, 0.1197, 0.1164], ["Sb", "4c", 0.4006, 0.25, 0], ["Sb", "4d", 0.3355, 0.818, 0.25], ["O", "8e", 0.4686, 0.5618, 0.6123], ["S", "4c", 0.8254, 0.25, 0], ["S", "4d", 0.2293, 0.2035, 0.25]], "relaxed_in": "r²SCAN", "starting_structure": "a calculated one from the Open Quantum Materials Database"}, "values": {"band_gap_eV": 2.26, "gap_type": "indirect", "valence_top_at": "near k = (0.5, 0.03, 0.21)", "conduction_bottom_at": "near k = (0.5, 0.13, 0)", "least_direct_gap_eV": 2.3, "least_direct_gap_at": "near k = (0.48, 0.1, 0)", "band_gap_with_spin_orbit_eV": 2.23, "least_direct_gap_with_spin_orbit_eV": 2.26}, "ground_state": {"method": "r²SCAN", "program": "dft", "energy_above_hull_meV_per_atom": 47, "band_gap_eV": 1.73, "band_gap_with_spin_orbit_eV": 1.7, "magnetic_order": "none"}, "notes_on_the_results": {"notes": ["At their nearest, the two edges' k-points lie 0.17 Å⁻¹ apart."]}, "run_times": {"this_property": ["HSE06 single point with band energies (32 atoms, 16 k-points, bands at 6 k-points): 75 s on 32 vCPUs (Intel Xeon).", "HSE06 single point with band energies (32 atoms, 12 k-points, bands at 3 k-points): 97 s on 16 vCPUs (Intel Xeon).", "HSE06+SOC single point with band energies (32 atoms, 12 k-points, bands at 3 k-points): 7.1 min on 32 vCPUs (Intel Xeon).", "Together these used 4.9 vCPU-hours."]}}